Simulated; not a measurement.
{"material": "amorphous Al₅₃Y₄₇ oxide", "nominal_atomic_percent": {"Al": 21.2, "O": 60.0, "Y": 18.8}, "how_its_cells_were_made": "The learned potential PET-MAD-S 1.6 cooled 6 melts of about 100 atoms (starting temperature 3400 to 4000 K) at 75 to 87 K/ps, with its pressure corrected to DFT's, to 45% of their starting temperature, and then to 300 K in a few ps. VASP, in r²SCAN+rVV10 without spin, then relaxed each glass's atoms and volume at 0 K. Springs kept the hot anions from pairing. So fast a quench leaves more disorder than a real glass has, and the composition may really crystallise or unmix.", "cell": "Number 1 of 6. One cell's values scatter about the glass's.", "atoms_in_the_cell": {"Al": 21, "O": 60, "Y": 19}, "structure": {"method": "A learned potential's quench, last relaxed in r²SCAN+rVV10 by our DFT code.", "cubic_cell_side_angstrom": 10.915, "positions_angstrom": {"Al": [[7.66, 8.76, 1.95], [8.0, 4.52, 7.33], [0.81, 1.17, 10.68], [9.03, 5.58, 2.34], [1.52, 10.29, 8.23], [2.27, 3.7, 6.85], [4.01, 1.46, 7.68], [1.53, 5.2, 1.76], [2.49, 7.84, 7.84], [5.84, 8.61, 4.43], [1.92, 3.83, 9.92], [2.84, 7.85, 2.89], [8.14, 6.49, 4.85], [7.38, 9.86, 7.34], [5.32, 6.05, 3.5], [6.76, 1.6, 6.1], [10.82, 4.87, 7.51], [1.38, 5.9, 4.88], [4.13, 5.91, 6.24], [4.0, 5.97, 9.36], [1.47, 10.91, 2.62]], "O": [[0.23, 10.3, 3.79], [2.81, 3.88, 1.76], [8.09, 6.13, 6.6], [2.71, 0.37, 7.22], [0.15, 0.23, 7.46], [10.44, 6.27, 8.41], [8.55, 4.98, 3.95], [4.89, 2.45, 2.84], [3.67, 4.33, 9.89], [1.24, 3.97, 8.24], [0.95, 4.78, 0.08], [4.54, 0.35, 0.99], [6.02, 5.08, 2.29], [9.27, 2.65, 2.69], [10.89, 8.11, 0.17], [4.53, 7.59, 3.19], [7.03, 1.51, 4.39], [6.08, 9.58, 8.51], [3.0, 9.27, 8.76], [4.46, 5.1, 4.7], [6.31, 3.33, 0.03], [2.44, 5.37, 6.24], [3.73, 7.61, 6.59], [7.07, 9.21, 0.39], [8.27, 7.17, 10.14], [5.34, 6.76, 10.1], [9.42, 7.7, 4.65], [0.52, 0.81, 1.43], [9.21, 9.61, 1.9], [1.3, 4.69, 3.61], [1.48, 2.85, 5.57], [6.82, 9.52, 3.27], [10.4, 2.14, 10.0], [4.5, 9.77, 4.62], [2.22, 2.15, 10.33], [1.65, 7.45, 4.16], [7.4, 4.93, 8.92], [8.26, 0.55, 9.82], [6.55, 8.93, 6.1], [9.55, 3.69, 7.24], [0.96, 10.46, 9.93], [6.5, 6.91, 4.5], [8.09, 7.05, 2.07], [3.81, 3.12, 7.27], [2.14, 9.33, 2.1], [7.89, 0.53, 6.9], [4.92, 5.63, 7.79], [10.86, 5.56, 5.86], [2.48, 1.03, 3.62], [8.72, 4.64, 0.88], [7.31, 1.17, 1.71], [5.22, 0.92, 6.53], [10.69, 6.05, 2.1], [4.86, 1.54, 9.21], [1.07, 8.68, 7.27], [6.92, 3.2, 6.87], [2.47, 6.77, 9.21], [8.67, 8.87, 8.02], [10.0, 1.53, 5.12], [2.37, 6.8, 1.53]], "Y": [[6.81, 5.66, 0.34], [10.16, 6.12, 10.58], [6.11, 10.91, 10.4], [6.94, 3.14, 2.89], [4.49, 9.72, 6.8], [10.31, 3.52, 4.5], [9.11, 9.34, 10.38], [2.05, 8.55, 10.83], [4.17, 2.53, 0.62], [8.65, 2.36, 0.41], [10.08, 7.74, 6.79], [6.88, 7.23, 8.49], [5.23, 0.3, 3.04], [10.7, 8.26, 2.81], [8.97, 0.53, 3.35], [5.61, 3.59, 8.76], [9.52, 1.49, 8.05], [1.03, 0.64, 5.47], [3.08, 3.21, 3.76]]}}, "density": {"method": "The volume that VASP's r²SCAN+rVV10 gave after the learned potential's quench.", "known_error": "It was 4% from the measured density (root mean square) in 45 oxide glasses and dense films.", "g_per_cm3": 4.11}, "thermal_conductivity": {"method": "Calculated by the harmonic theory of Allen and Feldman, in r²SCAN+rVV10 without spin, by our plane-wave PAW DFT code. That relaxed the cell's atoms again at its volume, to 0.003 eV/Å, and found its force constants by perturbation theory, at 500 eV and Γ. They were interpolated to 4×4×4 wavevectors, with the long-ranged forces of the Born charges. A mode's diffusivity sums its couplings to the others by the heat flux, and we gave that sum's delta function a Gaussian's standard deviation of 1.2 meV, which is four spacings of the lower half of the modes. The modes have Bose–Einstein statistics, and the structure is frozen at every temperature. Anharmonicity, the long free paths of sound waves, any electrons' heat and a film's interfaces are left out.", "known_error": "It usually reads low, and it failed its check on films. For about 55 bulk oxide glasses at room temperature, it gave a median 0.8 of the measured value, and 0.65 to 1.1 for eight in ten. About a quarter of those were measured as diffusivities, which we multiplied by our own heat capacities. For 19 oxide and nitride films the median was 0.8 too, but that range was 0.5 to 1.6, and it predicted the changes between one laboratory's films no better than assuming none. In–Zn and In–Ga–Zn oxides read 0.45 to 0.75, and no oxide of Hf or Zr could be checked. Other temperatures are nearly unchecked, and the cold values can be much lower still, as Si₃N₄'s was at 100 K.", "at_300_k_w_per_m_k": 0.948, "along_x_y_and_z_at_300_k_w_per_m_k": [0.928, 0.948, 0.967], "by_temperature_w_per_m_k": {"100 K": 0.447, "150 K": 0.642, "200 K": 0.781, "250 K": 0.878, "300 K": 0.948, "400 K": 1.04, "500 K": 1.08, "600 K": 1.11}}, "dielectric_response": {"method": "Perturbation theory in r²SCAN+rVV10 by our DFT code, on a shifted 2×2×2 mesh, with the ions' part from the harmonic modes at Γ. One soft mode can dominate that part in a cell.", "known_error": "These weren't themselves checked against measurements. In 356 oxide cells both constants were a median 2% above those of a method in VASP, whose static constant erred by about 25% against measured oxides. That one was 1.6 to 1.8 times too high for five of nine films with much La or Zr, and only 0.4 to 0.6 of the four highest measured constants, those of Nb₂O₅, SrTa₂O₆, LaLuO₃ and a bismuth borate.", "electronic_dielectric_constant": 3.29, "static_dielectric_constant": 12.1, "mean_born_charges_e": {"Al": 2.66, "O": -2.06, "Y": 3.58}}, "run_times": ["r²SCAN+rVV10 relaxation, perturbation theory with a field and Allen–Feldman sums in our DFT code (100 atoms): 290 s on 16 vCPUs (AMD EPYC)."]}